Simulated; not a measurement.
{"formula": "MgTi4Te8", "space_group": "R-3m", "property": "magnetocrystalline anisotropy and orbital moments", "method": {"name": "r²SCAN with spin–orbit coupling, in the projected form, by second variation, summed by tetrahedra, without the spins' canting", "program": "dft", "known_error": "On 20 ferromagnetic metals in our tests, given their measured structures and orders, it had the measured easy direction for 16 and the anisotropy constant within a factor of two for 10, but another order can reverse its sign. r²SCAN has no unique form for spins that can tilt. On 60 random magnets with small cells, in the DFT code but with smearing, older PAW data and coarser k-meshes, the spin–orbit part in its multicollinear form, which we trust less, differed from the projected form's by a median of 21%, and had the other sign for 6."}, "notes": ["The anisotropy is for 0 K, and includes the dipolar energy. We haven't tested the orbital moments against measurements.", "An element's sites are numbered as they come in the structure.", "The remaining notes are on the crystal's structure and ground state.", "r²SCAN+rVV10 can give a metal moments that are too large, or that the real one lacks, and can choose the wrong order."], "caution": "The crystal's structure or ground state is in some doubt; see the notes after the results.", "values": {"anisotropy_constant_MJ_per_m3": -0.69, "anisotropy_energy_meV_per_magnetic_atom": -0.39, "easy_plane_at_right_angles_to": "c", "direction_is_clear_of_the_k_point_error": true, "spin_magnetisation_T": 0.07, "orbital_moments_μB": {"spins along c": {"Ti1": -0.017, "Ti2": -0.005, "Te1": 0.001, "Te2": 0.004}, "spins along a": {"Ti1": -0.02, "Ti2": -0.009, "Te1": 0.009, "Te2": 0.007}}}, "structure": {"cell": {"a": 7.68, "c": 21.069}, "sites": [["Mg", "3a", 0, 0, 0], ["Ti", "3b", 0, 0, 0.5], ["Ti", "9d", 0.5, 0, 0.5], ["Te", "6c", 0, 0, 0.2466], ["Te", "18h", 0.1653, 0.8347, 0.5802]], "relaxed_in": "r²SCAN+rVV10", "starting_structure": "a calculated one from the Alexandria database"}, "ground_state": {"method": "r²SCAN+rVV10", "program": "dft", "energy_above_hull_meV_per_atom": 48, "magnetic_order": "ferromagnetic", "kind_of_order_is_decided_in_this_method": false}, "notes_on_the_results": {"notes": ["Spin–orbit coupling is added to the collinear state by second variation. In r²SCAN the spin moments within atomic spheres are Ti1 0.76, Ti2 0.46, Te1 −0.06, Te2 −0.05 μB.", "The spins lie in the plane at right angles to c. Along c they cost 0.387 meV per magnetic atom more, so K = −0.69 MJ/m³, to within about 0.16 from the k-points and how they are summed.", "In meV per magnetic atom, the energy along a less that along c is made of −0.48 from spin–orbit coupling in second variation with smearing, +0.10 from removing the smearing and +0.00 from the dipolar fields between the atoms (without a sample's shape). Half the change in each element's spin–orbit energy is Mg +0.00, Ti −0.01, Te −0.54. That splits what two elements cause together equally between them, and would add up to the first part if second order were exact.", "Orbital moments are means over a site's atoms, projected on orthogonalised (Löwdin) atomic orbitals, in second variation, and positive where parallel to the atom's spin.", "The anisotropy field 2|K|/M would be 25.3 T, but no field, magnetic hardness or energy product is given as a value where μ₀M is under 0.2 T.", "The dipolar part is summed over the spin density of the run without spin–orbit coupling. It leaves out each atom's field on itself, taking an atom to be all the points that lie nearest to it.", "In its projected form, r²SCAN sees the spin density only along the direction that is being tested, so a tilt of the spins away from that direction has no exchange field. Symmetry lets the spins cant when they lie along some of these directions. The projected form leaves out the energy of that canting, which can exceed the whole anisotropy, and reverse its sign.", "The finest k-mesh has 3,375 points. The directions' energies are summed on it by tetrahedra, which have no smearing but converge more slowly with the k-mesh. The density, the spin and orbital moments and the elements' shares have a Gaussian smearing of 0.1 eV. The PAW data and the cutoff, of 396 eV, are the defaults of the DFT code.", "The remaining notes are on the crystal's structure and ground state.", "The magnetic order is undecided, since the lowest states are too close to rank with confidence."]}, "run_times": {"this_property": ["r²SCAN single point (13 atoms, 5×5×5 k-mesh, spin-polarised): 22 s on 4 vCPUs (Intel Xeon).", "NumPy and SciPy, dipolar sum over the spin density: 10 s on 4 vCPUs (Intel Xeon).", "r²SCAN single point with force-theorem magnetic anisotropy, continued from the converged state, 2 runs (13 atoms, 5×5×5 k-mesh, spin-polarised): 3.2 min (10×10×10 k-mesh for the non-self-consistent bands) and 8.3 min (15×15×15 k-mesh for the non-self-consistent bands) on 4 vCPUs (Intel Xeon).", "Together these used 48 vCPU-minutes."]}}